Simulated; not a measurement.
{"material": "amorphous Hf₆₅Lu₁₅Al₁₂Ta₈ oxide", "family": "amorphous high-κ oxides", "design": {"base": "Hf", "second": "Al", "second_percent": 12, "third": "Ta", "third_percent": 8, "fourth": "Lu", "fourth_percent": 15, "nitrogen": 0}, "nominal_atomic_percent": {"Al": 4.13, "Hf": 22.38, "Lu": 5.16, "O": 65.58, "Ta": 2.75}, "method": "One cell of this glass, which learned potentials quenched from the melt and DFT then relaxed. One cell's values scatter about the glass's. Springs kept the hot anions from pairing. So fast a quench leaves more disorder than a real glass has, and the composition may really crystallise or unmix. VASP then calculated the cells in r²SCAN+rVV10 at one k-point, without spin. A cell counts as relaxed if no force is over 0.15 eV/Å. A learned potential proposes how the ions follow a strain or a field, and directions in which it slides are pinned. That can leave one cell's modulus a fifth too high. The moduli are Voigt's averages, an upper bound. Neighbours are counted within 1.32 times the cation's usual distance to its three nearest anions, and their means are over the cations. The mean bond length averages each kind of bond's median. The formation energy is from the elements' crystals and molecules, whose runs had their own cutoff and k-meshes, with no correction. The electrons' responses are plain r²SCAN's. The spectrum is of independent electrons on a finer mesh, with the empty bands raised by HSE06's shift. Tauc's line is fitted where α is 30,000 to 200,000 per cm, and no gap is given where it ends well below the cells' lowest transitions. The index is at 633 nm, from ε∞ in a finite field, with that spectrum's dispersion.", "check_against_measurements": {"summary": "Against measurements on dense films and bulk glasses of oxides and oxynitrides, this method's mean error, and its root-mean-square error in a change, were: density 1% low and 5% (45 cases); Young's modulus 18% low and 21% (29 cases); index 1% high and 3% (34 cases); dielectric constant κ 3% low and 37% (76 cases); Tauc gap 13% low and 23% (31 cases, and 1 with no value). Over amorphous materials of all sorts, they were 1% high and 2% for 50 bond lengths, and 1% high and 13% for 53 coordination numbers. No formation energy or thermal conductivity was compared.", "properties": {"density": {"bar": "met", "least_change_taken_as_resolved": "12%"}, "Young's modulus": {"bar": "missed, with an error in a change of 21% (23% among films), against a bar of 11% and 64% for predicting no change", "least_change_taken_as_resolved": "26%"}, "refractive index": {"bar": "missed, with an error in a change of 4.1% among films, against a bar of 3.5% and 19% for predicting no change", "least_change_taken_as_resolved": "7%"}, "dielectric constant κ": {"bar": "missed, with an error in a change of 37% (45% among films), against a bar of 15% and 90% for predicting no change", "least_change_taken_as_resolved": "57%"}, "Tauc gap": {"bar": "missed, with an error in a change of 23%, against a bar of 9% and 39% for predicting no change", "least_change_taken_as_resolved": "26%"}, "mean bond length": {"bar": "missed, with an error in a change of 2.7% among films, against a bar of 2% and 22% for predicting no change", "least_change_taken_as_resolved": "4%"}, "mean coordination number": {"bar": "missed, with an error in a change of 13% (15% among films), against a bar of 10% and 69% for predicting no change", "least_change_taken_as_resolved": "17%"}}}, "atoms_in_the_cell": {"Al": 4, "Hf": 22, "Lu": 5, "O": 65, "Ta": 3}, "density_g_per_cm3": 9.133, "youngs_modulus_gpa": 170.74, "mean_coordination": 6.471, "mean_bond_length_angstrom": 2.104, "formation_energy_ev_per_atom": -3.644, "static_dielectric_constant": 18.445, "refractive_index": 2.078, "tauc_gap_ev": 5.22, "bulk_modulus_gpa": 150.195, "shear_modulus_gpa": 65.141, "electronic_dielectric_constant": 4.194, "hse06_gap_between_levels_at_gamma_ev": 4.85, "failures": [], "structure_from_the_learned_potential": {"cubic_cell_side_angstrom": 10.606, "positions_angstrom": {"Al": [[0.284, 0.268, 5.918], [3.972, 1.729, 6.944], [8.027, 8.643, 9.714], [9.064, 3.857, 7.315]], "Hf": [[0.469, 4.962, 1.833], [0.905, 2.429, 8.076], [0.797, 7.777, 0.349], [8.345, 4.909, 0.104], [2.604, 7.913, 6.613], [6.413, 2.568, 5.488], [7.702, 1.425, 8.921], [0.823, 8.966, 3.944], [8.038, 6.587, 6.133], [0.368, 5.696, 5.316], [5.166, 1.958, 0.79], [10.477, 9.204, 8.125], [5.114, 7.222, 9.597], [5.376, 7.708, 4.539], [9.558, 10.248, 0.985], [0.435, 5.883, 8.38], [8.648, 7.187, 2.71], [6.388, 9.813, 1.78], [8.194, 9.744, 5.051], [5.404, 9.613, 7.336], [1.612, 2.531, 4.562], [6.037, 4.359, 8.52]], "Lu": [[3.567, 4.756, 6.279], [3.779, 0.163, 3.852], [9.178, 1.865, 3.421], [1.717, 1.99, 1.366], [2.565, 10.455, 9.622]], "O": [[7.397, 3.15, 7.242], [4.151, 6.72, 5.747], [9.154, 5.0, 8.819], [1.552, 7.283, 4.739], [7.592, 1.032, 4.829], [5.175, 4.136, 4.767], [4.823, 1.291, 5.457], [9.24, 10.035, 6.752], [8.734, 10.332, 9.545], [4.042, 8.324, 8.195], [7.189, 3.235, 9.912], [3.492, 0.917, 0.601], [4.737, 6.435, 2.965], [1.194, 5.911, 10.275], [1.808, 6.813, 1.949], [9.766, 3.772, 0.862], [4.259, 5.542, 8.57], [7.479, 5.606, 1.956], [1.921, 4.176, 8.764], [9.936, 10.4, 4.278], [0.407, 3.216, 3.061], [2.912, 2.007, 3.156], [0.504, 9.728, 10.204], [0.203, 4.232, 7.049], [2.448, 2.504, 6.572], [6.601, 5.871, 9.916], [9.255, 7.872, 4.611], [6.382, 0.684, 10.474], [1.514, 1.773, 9.824], [9.491, 2.32, 8.325], [6.558, 8.538, 8.799], [6.634, 0.589, 7.519], [2.682, 8.581, 0.281], [5.187, 8.427, 0.675], [4.8, 8.961, 3.029], [6.756, 8.511, 6.017], [10.464, 1.985, 5.527], [2.448, 9.186, 2.823], [0.949, 9.113, 6.202], [4.44, 3.382, 9.972], [9.531, 7.796, 9.349], [4.907, 3.197, 7.224], [0.059, 0.882, 1.945], [1.41, 7.921, 8.502], [9.966, 6.914, 6.913], [3.955, 0.381, 8.027], [9.695, 6.387, 0.988], [7.968, 8.644, 0.867], [5.402, 3.704, 1.855], [2.255, 4.056, 1.127], [8.89, 4.858, 5.751], [1.751, 0.321, 4.764], [3.892, 6.26, 0.395], [7.003, 6.375, 4.34], [8.089, 0.518, 1.992], [1.948, 4.509, 4.815], [4.189, 9.222, 5.661], [10.121, 5.798, 3.429], [5.435, 0.837, 2.467], [1.901, 6.048, 6.916], [7.398, 3.398, 3.793], [0.908, 0.406, 7.718], [10.308, 8.634, 2.094], [6.663, 5.778, 7.252], [7.276, 8.821, 3.341]], "Ta": [[6.117, 4.75, 3.167], [3.096, 4.702, 10.143], [3.562, 7.772, 1.839]]}}, "structure_relaxed_by_dft": {"cubic_cell_side_angstrom": 10.569, "positions_angstrom": {"Al": [[0.311, 0.246, 5.933], [4.028, 1.715, 6.889], [8.01, 8.529, 9.682], [9.036, 3.844, 7.328]], "Hf": [[0.4, 4.9, 1.902], [0.914, 2.405, 7.967], [0.782, 7.712, 0.358], [8.243, 4.883, 0.175], [2.594, 7.903, 6.604], [6.425, 2.623, 5.437], [7.702, 1.373, 8.853], [0.784, 8.936, 3.946], [7.996, 6.605, 6.121], [0.376, 5.688, 5.324], [5.221, 1.936, 0.706], [10.414, 9.148, 8.094], [5.064, 7.166, 9.553], [5.346, 7.705, 4.542], [9.546, 10.183, 0.938], [0.394, 5.883, 8.376], [8.595, 7.2, 2.715], [6.347, 9.764, 1.71], [8.183, 9.817, 5.005], [5.423, 9.557, 7.318], [1.613, 2.5, 4.582], [6.025, 4.317, 8.502]], "Lu": [[3.537, 4.734, 6.315], [3.789, 0.165, 3.825], [9.016, 2.029, 3.099], [1.798, 1.918, 1.331], [2.559, 10.374, 9.516]], "O": [[7.398, 3.125, 7.234], [4.136, 6.711, 5.751], [9.111, 4.942, 8.864], [1.559, 7.261, 4.723], [7.623, 1.147, 4.715], [5.136, 4.164, 4.755], [4.866, 1.307, 5.392], [9.225, 10.049, 6.716], [8.721, 10.209, 9.442], [4.011, 8.319, 8.191], [7.109, 3.148, 9.911], [3.549, 0.862, 0.552], [4.67, 6.402, 2.976], [1.179, 5.857, 10.245], [1.771, 6.749, 1.97], [9.436, 3.661, 1.202], [4.227, 5.501, 8.53], [7.368, 5.693, 1.937], [1.906, 4.164, 8.682], [9.932, 10.457, 4.254], [0.384, 3.187, 3.139], [2.925, 2.014, 3.16], [0.506, 9.672, 10.18], [0.184, 4.263, 7.043], [2.527, 2.526, 6.539], [6.549, 5.809, 9.911], [9.248, 7.918, 4.59], [6.361, 0.578, 10.347], [1.565, 1.777, 9.745], [9.476, 2.312, 8.369], [6.555, 8.437, 8.748], [6.671, 0.556, 7.405], [2.665, 8.514, 0.277], [5.162, 8.358, 0.659], [4.796, 8.917, 2.996], [6.753, 8.518, 5.975], [0.024, 1.992, 5.832], [2.425, 9.14, 2.811], [0.924, 9.061, 6.165], [4.403, 3.341, 9.919], [9.547, 7.698, 9.384], [4.946, 3.176, 7.189], [0.048, 0.913, 1.849], [1.419, 7.908, 8.485], [9.889, 6.968, 6.937], [4.004, 0.382, 7.975], [9.645, 6.289, 1.001], [7.942, 8.572, 0.864], [5.399, 3.69, 1.801], [2.166, 4.01, 1.126], [8.847, 4.87, 5.766], [1.768, 0.317, 4.76], [3.846, 6.203, 0.393], [6.981, 6.403, 4.316], [8.031, 0.566, 1.819], [1.923, 4.498, 4.818], [4.187, 9.208, 5.637], [10.055, 5.803, 3.452], [5.439, 0.842, 2.409], [1.865, 6.056, 6.905], [7.353, 3.491, 3.741], [0.975, 0.328, 7.74], [10.259, 8.589, 2.084], [6.642, 5.772, 7.253], [7.279, 8.871, 3.314]], "Ta": [[6.017, 4.794, 3.123], [3.041, 4.649, 10.107], [3.518, 7.731, 1.842]]}}, "run_times": ["melt and quench on the learned potential PET-MAD-S 1.6 (with VASP's single points, to correct its pressure), 6 runs (99 to 101 atoms): 9,806 to 13,477 s each on 4 vCPUs (AMD EPYC).", "r²SCAN+rVV10 relaxation in VASP, 6 runs (99 to 101 atoms): 978 to 4,773 s each on 16 vCPUs (AMD EPYC, Intel Xeon).", "r²SCAN response to a field in VASP, 4 runs (99 to 101 atoms): 2,357 to 3,168 s each on 16 vCPUs (AMD EPYC).", "r²SCAN+rVV10 force constants in VASP, 4 runs (99 to 101 atoms): 610 to 1,443 s each on 16 vCPUs (AMD EPYC).", "r²SCAN+rVV10 elastic constants in VASP, 6 runs (99 to 101 atoms): 1,210 to 2,016 s each on 16 vCPUs (AMD EPYC, Intel Xeon).", "HSE06 levels in VASP, 4 runs (99 to 101 atoms): 307 to 602 s each on 16 vCPUs (AMD EPYC).", "r²SCAN optical spectrum in VASP, 4 runs (99 to 101 atoms): 913 to 1,335 s each on 16 vCPUs (AMD EPYC)."]}